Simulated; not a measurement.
{"subject": "Diffusion of one Bi adatom on Ta(100)", "series": ["Adatoms on Ta(100), in which the adatom changes", "Bi adatoms on metals' bcc (100) faces, in which the substrate's metal changes"], "substrate": "The cell has Ta₉₆ and one adatom, in 13.18 × 13.18 Å at 90°, and is 23.7 Å high. It was cut from the bcc crystal (a = 3.294 Å in r²SCAN+rVV10), and its lowest 32 atoms are held. The clean slab was relaxed in each semilocal method, also from one random shake, which found nothing lower by over 0.02 eV. No other reconstruction was tried, whatever the real face does.", "method": {"r²SCAN+rVV10": "Plane-wave PAW in the DFT code, with a cutoff of 450 eV (the middle of a smooth one), 3 × 3 k-points centred on Γ, Gaussian smearing of 0.15 eV extrapolated to zero, and a dipole correction. Sites and saddles were run without spin, unless a test of each found a lower magnetic state. Each site and saddle is converged to 0.03 eV/Å on DFT's own forces, and each saddle's DFT curvature along its path is negative or nearly zero, unless a doubt says otherwise. Forces had an SCF tolerance of 1e-6 eV an atom, which is looser than the default. Each energy had the default, and the program's search for lower electronic states.", "PBEsol": "Converged in the same way at its own lattice constant (-0.4%), with a cutoff of 420 eV. Its points began at r²SCAN+rVV10's, and it had no search of its own for other sites or paths.", "RPBE": "Converged in the same way at its own lattice constant (+1.4%), with a cutoff of 420 eV. Its points began at r²SCAN+rVV10's, and it had no search of its own for other sites or paths.", "search": "The learned potential PET-MAD-S v1.6.0, corrected to this case's 12 r²SCAN+rVV10 points, proposed the structures. From 5 unlike places it found 1 site and traced 1 path between sites, and 2 exchanges with one surface atom, of which DFT followed the lowest if it came within about 0.6 eV of the hops. Every energy here is DFT's, but which sites a saddle joins, and the stability of each point in other directions, rest on that corrected potential. An exchange that DFT didn't follow can still end far below the adatom's lowest site.", "left_out": "The energies have no zero-point or thermal part, and no spin–orbit coupling. The cell is neutral, and the surface has no defects but those named."}, "known_errors": ["Against 87 measured barriers on flat faces, mostly of metals, r²SCAN+rVV10's median error is 26% (0.08 eV), more often too high than too low, which misses our mark of 20%. Between cases that share an adatom or a substrate and differ by over 0.1 eV, it has the right order in 169 of 186 pairs, with a mean error of 47% of the mean difference. The measurements have errors too, and those of different laboratories sometimes differ severalfold. On the 67 that all three have, the median errors are 25% in r²SCAN+rVV10, 26% in PBEsol and 19% in RPBE.", "Against 26 measured adsorption energies of metal atoms, nearly all on metals, r²SCAN+rVV10's median error is 26% (0.53 eV; always guessing the measured median gives 15%), and it binds too strongly in 21. That misses our mark of 10%.", "A harder search from other starts, begun on another potential, was made for 24 random cases of this sort. It changed none of 31 barriers by over 0.03 eV, and 2 more had a value in only one of the searches. Rearranged structures are only met by chance, and it met one over 0.1 eV below the usual search's lowest in 1 of those cases. In one its lowest site was 1.6 eV (20%) higher.", "In 15 random cases on flat metals, two more layers with a finer k-mesh and more vacuum changed barriers by a mean of 0.01 eV (2% of their mean size) and at most 0.03 eV, and adsorption energies by a mean of 0.04 eV (1% or less of their mean size) and at most 0.14 eV. In 1 case the larger cell gave no barrier. In one more the two cells' lowest sites were unlike structures, 2.8 eV apart.", "In 11 random cases on flat metals, a wider cell changed barriers by a mean of 0.01 eV (3% of their mean size) and at most 0.07 eV, and adsorption energies by a mean of 0.04 eV (1% of their mean size) and at most 0.11 eV. In one more the two cells' lowest sites were unlike structures, 1.1 eV apart."], "meanings": "An adsorption energy is from the clean slab and the free atom, and is negative where the atom binds. A barrier for hopping is the highest saddle on the lowest route that was found from the adatom's lowest site to a copy of it, less that site's energy. A structure counts as rearranged, and not as a site, if an atom of the slab has left its place, or if the adatom lies over 2 Å below where it would touch the slab from above (by covalent radii).", "energies_eV": {"barrier for hopping, in the easiest direction": {"r²SCAN+rVV10": 1.766, "PBEsol": 1.725, "RPBE": 1.483}, "adsorption energy": {"r²SCAN+rVV10": -5.061, "PBEsol": -5.2, "RPBE": -4.262}}, "agreement_between_methods": ["The barrier for hopping spans 0.283 eV among these 3 methods, or 17% of their mean size.", "The adsorption energy spans 0.938 eV among these 3 methods, or 19% of their mean size.", "They agree on the sign of each energy that more than one of them gives."], "rates_per_second": {"about": "At 25, 100, 250 and 400 °C, for crossing one copy of that saddle from the site that its barrier counts from, by transition-state theory with no tunnelling or recrossing. Every method takes r²SCAN+rVV10's prefactors, which treat the adatom alone, on a held slab, as a quantum harmonic oscillator. The prefactors haven't been checked against measurements, and an error of 0.1 eV in a barrier changes a rate 49-fold at 25 °C and 5.6-fold at 400 °C.", "hopping, in the easiest direction": {"prefactor": "3.3e12, 3.3e12, 3.3e12, 3.3e12 (from vibrations of 2.5, 2.5 and 3.0 THz at the site, and 1.9 and 3.1 THz across the saddle)", "r²SCAN+rVV10": "4.6e-18, 4.6e-12, 3.2e-5, 2.0e-1", "PBEsol": "2.3e-17, 1.7e-11, 7.9e-5, 4.0e-1", "RPBE": "2.8e-13, 3.1e-8, 1.7e-2, 2.6e1", "fastest_over_slowest": "6.1e4, 6.6e3, 5.3e2, 1.3e2"}}, "routes_in_r²SCAN+rVV10": {"barrier for hopping, in the easiest direction": "Routes of this height span the whole plane. On the corrected potential one of them has 1 move, of 3.3 Å, and advances by (3.3, 0.0) Å."}, "sites_and_saddles_in_r²SCAN+rVV10": {"lowest site": {"place": "a fourfold hollow", "nearest_neighbours_A": "4 Ta at 2.95, 1 Ta at 3.17", "height_over_the_clean_slab's_outermost_atom_A": 1.76, "most_displaced_atom_of_the_slab": "Ta, by 0.11 Å", "adatom's_Bader_charge_e": -0.87, "adatom's_Hirshfeld_moment_muB": 0.0, "change_in_the_work_function_eV": 0.03, "atoms_around_the_adatom_A": "Bi 0.00 0.00 0.00; Ta 1.71 1.71 -1.69; Ta -1.71 1.71 -1.69; Ta 1.71 -1.71 -1.69; Ta -1.71 -1.71 -1.69; Ta 0.00 0.00 -3.17"}, "saddle of the hop": {"energy_over_the_lowest_site_eV": 1.766, "place": "a bridge", "nearest_neighbours_A": "2 Ta at 2.85", "height_over_the_clean_slab's_outermost_atom_A": 2.46, "most_displaced_atom_of_the_slab": "Ta, by 0.12 Å", "adatom's_Bader_charge_e": -0.7, "adatom's_Hirshfeld_moment_muB": 0.0, "change_in_the_work_function_eV": 0.19, "adatom's_rough_share_of_the_motion_along_the_path": 0.93, "atoms_around_the_adatom_A": "Bi 0.00 0.00 0.00; Ta -1.62 0.00 -2.35; Ta 1.62 0.00 -2.35; Ta 0.00 1.61 -3.95; Ta 0.00 -1.62 -3.95; Ta -1.63 3.21 -2.46; Ta 1.63 3.21 -2.46; Ta 1.63 -3.21 -2.46; Ta -1.63 -3.21 -2.46"}}, "clean_surface": {"work_function_eV": {"r²SCAN+rVV10": 3.9, "PBEsol": 3.87, "RPBE": 3.62}, "top_layer's_d_band_centre_from_the_Fermi_level_eV": {"r²SCAN+rVV10": {"Ta": 0.92}}}, "free_atom": {"moment_muB": {"r²SCAN+rVV10": 3.0, "PBEsol": 3.0, "RPBE": 3.0}}, "run_times": ["r²SCAN+rVV10 relaxation of a bulk metal in the DFT code (1 atoms): 12 s on 8 vCPUs (AMD EPYC).", "r²SCAN+rVV10 relaxation of a clean slab (96 atoms): 1,426 s on 16 vCPUs (AMD EPYC).", "search for sites and paths on the learned potential PET-MAD-S v1.6.0 (97 atoms): 110 s on 8 vCPUs (Intel Xeon).", "r²SCAN+rVV10 single points that steer the search in the DFT code (97 atoms): 25 s on one H100.", "search for sites and paths on the learned potential PET-MAD-S v1.6.0, corrected to the DFT points so far, 2 runs (97 atoms): 177 to 234 s each on 8 vCPUs (AMD EPYC, Intel Xeon).", "r²SCAN+rVV10 points that settle a minimum, and its search for lower states, in the DFT code (97 atoms): 81 s on one H100.", "r²SCAN+rVV10 points that settle a saddle, and its search for lower states, in the DFT code (97 atoms): 119 s on one H100.", "r²SCAN+rVV10 single point of a clean slab, with the search for lower states, in the DFT code (96 atoms): 3,203 s on 16 vCPUs (AMD EPYC).", "r²SCAN+rVV10 states of a free atom in the DFT code (1 atoms): 44 s on 8 vCPUs (AMD EPYC).", "r²SCAN+rVV10 single points for the adatom's vibrations in the DFT code, 2 runs (97 atoms): 45 to 49 s each on one H100.", "PBEsol relaxation of a bulk metal in the DFT code (1 atoms): 8 s on 8 vCPUs (AMD EPYC).", "PBEsol relaxation of a clean slab, 2 runs (96 atoms): 50 to 502 s each on 16 vCPUs (AMD EPYC).", "PBEsol single point of a clean slab, with the search for lower states, in the DFT code (96 atoms): 601 s on 16 vCPUs (AMD EPYC).", "PBEsol states of a free atom in the DFT code (1 atoms): 13 s on 8 vCPUs (AMD EPYC).", "PBEsol points that settle a minimum, and its search for lower states, in the DFT code (97 atoms): 63 s on one H100.", "PBEsol points that settle a saddle, and its search for lower states, in the DFT code (97 atoms): 50 s on one H100.", "RPBE relaxation of a bulk metal in the DFT code (1 atoms): 9 s on 8 vCPUs (AMD EPYC).", "RPBE relaxation of a clean slab, 2 runs (96 atoms): 108 to 612 s each on 16 vCPUs (AMD EPYC, Intel Xeon).", "RPBE single point of a clean slab, with the search for lower states, in the DFT code (96 atoms): 774 s on 16 vCPUs (Intel Xeon).", "RPBE states of a free atom in the DFT code (1 atoms): 14 s on 8 vCPUs (AMD EPYC).", "RPBE points that settle a minimum, and its search for lower states, in the DFT code (97 atoms): 44 s on one H100.", "RPBE points that settle a saddle, and its search for lower states, in the DFT code (97 atoms): 56 s on one H100."]}